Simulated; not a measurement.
{"series": "on hydroxylated α-Al₂O₃(0001), with 15.3 bridging OH per nm²: M(C₅H₅)₂ binds at O–H and loses Cp as CpH", "what_changes": "the central atom M", "about": "These values are gathered from the members' own records, and the series may have further members that aren't given here. A pair of members is compared in the methods that have both. The methods disagree on it if two put it in opposite orders, each by more than any stated margin, and it's otherwise too close to tell if one is within that margin. Signs are counted likewise. A percentage is null where the mean size is within the margin. Agreement between methods doesn't show that they're right.", "quantities": [{"quantity": "the barrier from the lowest earlier minimum on the surface to the saddle, in eV"}, {"quantity": "the largest rise on the whole way from the reactants to the products, any desorption included, in eV"}, {"quantity": "the saddle's energy from the gas, in eV"}, {"quantity": "the adsorption energy, in eV", "methods_and_checks": ["Plane-wave PAW DFT on slabs in the DFT code, with no zero-point terms. A learned potential proposed the structures, r²SCAN+rVV10 converged them, and any other method is a single point on those. This sort of step missed our check against measurements. Against 4 measured apparent activation energies, of silanes with silica's OH and of water with Al–CH₃, with zero-point terms added, r²SCAN+rVV10 was off by 0.27 eV on average (31% of their mean size), and too low in 2. On the same structures the error was 0.26 eV (30%) in HSE06-D3(BJ), 0.28 eV (33%) in rev-vdW-DF2, 0.48 eV (56%) in RPBE. Of 5 differences over 0.3 eV between those cases, r²SCAN+rVV10 had the right sign in 3, and was off by 0.45 eV (55%) on average. One reference was measured in supercritical CO₂, and one is our slope through two measured rates. No barrier of a metal precursor, or on a nitride, was checked. As a rough test of energies, one molecule's ligand exchanges in r²SCAN+rVV10 released this share of a whole cycle's measured heat, which includes the film's condensation: 72% for Al₂O₃. RPBE has no dispersion term, so can put a state that dispersion binds, as it does a large adsorbed molecule, far too high. The methods' agreement is therefore also counted without it."], "members": [{"member": "Co", "note": "Its own record lists a doubt.", "r²SCAN+rVV10": -0.77, "HSE06-D3(BJ)": -0.84, "rev-vdW-DF2": -0.66, "RPBE": 0.22}, {"member": "Fe", "note": "Its own record lists a doubt.", "r²SCAN+rVV10": -0.77, "HSE06-D3(BJ)": -0.84, "rev-vdW-DF2": -0.65, "RPBE": 0.21, "ωB97M-V": -0.82}, {"member": "Mg", "note": "Its own record lists a doubt. Its largest rise ends at a product far above its lowest.", "r²SCAN+rVV10": -1.12, "HSE06-D3(BJ)": -1.4, "rev-vdW-DF2": -1.08, "RPBE": 0.43, "ωB97M-V": -1.11}, {"member": "Mn", "note": "Its value was withheld."}, {"member": "Ni", "r²SCAN+rVV10": -0.75, "HSE06-D3(BJ)": -0.83, "rev-vdW-DF2": -0.64, "RPBE": 0.23, "ωB97M-V": -0.82}, {"member": "Ru", "note": "Its own record lists a doubt.", "r²SCAN+rVV10": -0.83, "HSE06-D3(BJ)": -0.93, "rev-vdW-DF2": -0.69, "RPBE": 0.26, "ωB97M-V": -0.88}], "agreement": {"margin": 0.03, "all methods but RPBE": {"on_each_member's_sign": {"agree": 5, "disagree": 0}, "on_each_pair's_order": {"agree": 6, "disagree": 0, "too_close_to_tell": 4}}, "all methods": {"on_each_member's_sign": {"agree": 0, "disagree": 5}, "on_each_pair's_order": {"agree": 0, "disagree": 6, "too_close_to_tell": 4}}, "HSE06-D3(BJ) against r²SCAN+rVV10": {"on_each_member's_sign": {"agree": 5, "disagree": 0}, "on_each_pair's_order": {"agree": 7, "disagree": 0, "too_close_to_tell": 3}, "mean_difference": -0.12, "mean_absolute_difference_as_percent_of_the_mean_size": 14.2, "mean_absolute_difference_in_changes_between_members_as_percent_of_their_mean_size": 56.2}, "rev-vdW-DF2 against r²SCAN+rVV10": {"on_each_member's_sign": {"agree": 5, "disagree": 0}, "on_each_pair's_order": {"agree": 6, "disagree": 0, "too_close_to_tell": 4}, "mean_difference": 0.104, "mean_absolute_difference_as_percent_of_the_mean_size": 12.3, "mean_absolute_difference_in_changes_between_members_as_percent_of_their_mean_size": 26.2}, "ωB97M-V against r²SCAN+rVV10": {"on_each_member's_sign": {"agree": 4, "disagree": 0}, "on_each_pair's_order": {"agree": 5, "disagree": 0, "too_close_to_tell": 1}, "mean_difference": -0.04, "mean_absolute_difference_as_percent_of_the_mean_size": 5.2, "mean_absolute_difference_in_changes_between_members_as_percent_of_their_mean_size": 20.5}, "RPBE against r²SCAN+rVV10": {"on_each_member's_sign": {"agree": 0, "disagree": 5}, "on_each_pair's_order": {"agree": 0, "disagree": 6, "too_close_to_tell": 4}, "mean_difference": 1.12, "mean_absolute_difference_as_percent_of_the_mean_size": 131.8, "mean_absolute_difference_in_changes_between_members_as_percent_of_their_mean_size": 156.2}}}, {"quantity": "the reaction energy, in eV", "methods_and_checks": ["Plane-wave PAW DFT on slabs in the DFT code, with no zero-point terms. A learned potential proposed the structures, r²SCAN+rVV10 converged them, and any other method is a single point on those. This sort of step missed our check against measurements. Against 4 measured apparent activation energies, of silanes with silica's OH and of water with Al–CH₃, with zero-point terms added, r²SCAN+rVV10 was off by 0.27 eV on average (31% of their mean size), and too low in 2. On the same structures the error was 0.26 eV (30%) in HSE06-D3(BJ), 0.28 eV (33%) in rev-vdW-DF2, 0.48 eV (56%) in RPBE. Of 5 differences over 0.3 eV between those cases, r²SCAN+rVV10 had the right sign in 3, and was off by 0.45 eV (55%) on average. One reference was measured in supercritical CO₂, and one is our slope through two measured rates. No barrier of a metal precursor, or on a nitride, was checked. As a rough test of energies, one molecule's ligand exchanges in r²SCAN+rVV10 released this share of a whole cycle's measured heat, which includes the film's condensation: 72% for Al₂O₃. RPBE has no dispersion term, so can put a state that dispersion binds, as it does a large adsorbed molecule, far too high. The methods' agreement is therefore also counted without it."], "members": [{"member": "Co", "note": "Its own record lists a doubt.", "r²SCAN+rVV10": 0.38, "HSE06-D3(BJ)": -0.25, "rev-vdW-DF2": 1.07, "RPBE": 1.18}, {"member": "Fe", "note": "Its own record lists a doubt. The program warned of one of its states in HSE06-D3(BJ) and ωB97M-V.", "r²SCAN+rVV10": 1.32, "HSE06-D3(BJ)": 0.84, "rev-vdW-DF2": 1.65, "RPBE": 1.97, "ωB97M-V": 0.98}, {"member": "Mg", "note": "Its own record lists a doubt. Its largest rise ends at a product far above its lowest.", "r²SCAN+rVV10": -1.28, "HSE06-D3(BJ)": -1.49, "rev-vdW-DF2": -1.26, "RPBE": -0.65, "ωB97M-V": -1.39}, {"member": "Mn", "note": "Its own record lists a doubt. Its largest rise ends at a product far above its lowest.", "r²SCAN+rVV10": -0.7, "HSE06-D3(BJ)": -0.96, "rev-vdW-DF2": -0.64, "RPBE": -0.2}, {"member": "Ni", "r²SCAN+rVV10": 0.23, "HSE06-D3(BJ)": -0.03, "rev-vdW-DF2": 0.47, "RPBE": 0.88, "ωB97M-V": 0.0}, {"member": "Ru", "note": "Its own record lists a doubt.", "r²SCAN+rVV10": 1.45, "HSE06-D3(BJ)": 1.44, "rev-vdW-DF2": 1.45, "RPBE": 1.94, "ωB97M-V": 1.48}], "agreement": {"margin": 0.03, "all methods but RPBE": {"on_each_member's_sign": {"agree": 4, "disagree": 1, "too_close_to_tell": 1}, "on_each_pair's_order": {"agree": 13, "disagree": 2}}, "all methods": {"on_each_member's_sign": {"agree": 4, "disagree": 1, "too_close_to_tell": 1}, "on_each_pair's_order": {"agree": 13, "disagree": 2}}, "HSE06-D3(BJ) against r²SCAN+rVV10": {"on_each_member's_sign": {"agree": 4, "disagree": 1, "too_close_to_tell": 1}, "on_each_pair's_order": {"agree": 14, "disagree": 1}, "mean_difference": -0.308, "mean_absolute_difference_as_percent_of_the_mean_size": 34.5, "mean_absolute_difference_in_changes_between_members_as_percent_of_their_mean_size": 19.7}, "rev-vdW-DF2 against r²SCAN+rVV10": {"on_each_member's_sign": {"agree": 6, "disagree": 0}, "on_each_pair's_order": {"agree": 14, "disagree": 1}, "mean_difference": 0.223, "mean_absolute_difference_as_percent_of_the_mean_size": 25.0, "mean_absolute_difference_in_changes_between_members_as_percent_of_their_mean_size": 23.0}, "ωB97M-V against r²SCAN+rVV10": {"on_each_member's_sign": {"agree": 3, "disagree": 0, "too_close_to_tell": 1}, "on_each_pair's_order": {"agree": 6, "disagree": 0}, "mean_difference": -0.162, "mean_absolute_difference_as_percent_of_the_mean_size": 16.6, "mean_absolute_difference_in_changes_between_members_as_percent_of_their_mean_size": 13.3}, "RPBE against r²SCAN+rVV10": {"on_each_member's_sign": {"agree": 6, "disagree": 0}, "on_each_pair's_order": {"agree": 14, "disagree": 0, "too_close_to_tell": 1}, "mean_difference": 0.62, "mean_absolute_difference_as_percent_of_the_mean_size": 69.4, "mean_absolute_difference_in_changes_between_members_as_percent_of_their_mean_size": 10.2}}}]}